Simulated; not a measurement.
{"formula": "Pd3Si", "space_group": "Pnma", "property": "dilute substitutional solute", "of": {"solute": "Ag"}, "method": {"name": "r²SCAN supercell, relaxed in a fixed cell and corrected for its strain", "program": "dft", "known_error": "In pure non-magnetic metals, plain r²SCAN missed 22 measured heats of solution by 0.13 eV on average and up to 0.5, 32 changes of volume by 0.6 Å³ and up to 3.8, with transition metals' the worst, and 18 bindings with a vacancy by 0.07 eV and up to 0.2, and all three heats at saturation were 0.3 to 0.7 eV too high; no compound was checked."}, "notes": ["One atom of Ag took the place of one of Pd or Si in a supercell of 64 atoms that repeats every 10.6 Å, and the atoms were relaxed in the fixed cell. Each of three unlike sites was calculated.", "An element's sites are numbered in the order in which the structure lists them."], "caution": "The crystal's structure or ground state is in some doubt; see the notes after the results.", "structure": {"cell": {"a": 5.829, "b": 7.549, "c": 5.276}, "sites": [["Pd", "4c", 0.0055, 0.25, 0.0973], ["Pd", "8d", 0.1777, 0.0525, 0.6759], ["Si", "4c", 0.393, 0.25, 0.9692]], "relaxed_in": "r²SCAN", "starting_structure": "a calculated one from the Materials Project"}, "values": {"replaces": "Pd", "site": ["Pd", "4c", 0.0055, 0.25, 0.0973], "heat_of_solution_from_its_element_eV": 0.49, "chemical_potential_of_the_replaced_atom_for_that_heat_from_its_element_eV": -0.38, "heat_of_solution_at_saturation_eV": 0.49, "change_of_volume_Å3_per_solute_atom": 2.7}, "ground_state": {"method": "r²SCAN", "program": "dft", "energy_above_hull_meV_per_atom": 0, "magnetic_order": "none"}, "notes_on_the_results": {"notes": ["Its heat of solution on Pd1 is 0.49 eV, counted from fcc Ag (space group Fm-3m). That is for the growth of the host that favours the solute most, with a chemical potential, counted from the element at 0 K, of −0.38 eV for Pd, in equilibrium with solid Pd₂Si from the Materials Project. The heat would be 0.58 eV on Pd2 and 0.91 eV on Si, in the growth that favours each. So those differences needn't be site preferences. The Ag prefers the site of Pd1 to that of Si by 1.47 eV where the host is grown poorest in Pd, and the site of Pd1 to that of Si by 0.07 eV where it is poorest in Si. None of the compounds of Ag that were calculated would form first in that growth, so the heat at saturation is the same. The higher the heat at saturation, the less dissolves.", "With the Ag on Pd1, relaxing moves the nearest atoms: 2 Si by 0.14 Å outwards on average; 4 Pd by 0.01 Å outwards. The Ag ends 0.04 Å off the site, and as nearest neighbours has 2 Si at 2.52 Å and 8 Pd at 2.78 to 2.98 Å. By the cell's stress and the host's bulk modulus, each atom of Ag would swell the crystal by 2.7 Å³, or 19% of a mean atom's volume. The Ag has next to no moment.", "On Pd2 the Ag would change the volume by +3.1 Å³, and has 3 Si at 2.52 to 2.66 Å and 9 Pd at 2.77 to 2.96 Å. On Si it would change the volume by +6.6 Å³, and has 9 Pd at 2.56 to 2.94 Å.", "No site between the atoms was calculated. Each cell was relaxed again after the Ag had been pushed 0.3 Å off its place, so that no symmetry could hold it. That gained no more than 0.02 eV. A lower form may still have been missed. Zero-point motion and the entropy of vibrations are left out.", "The remaining notes are on the crystal's structure and ground state.", "Learned potentials relaxed some other structures of this formula and put them higher, and DFT didn't calculate them, so one may still be lower."]}, "run_times": {"this_property": ["Choice of a supercell: 2 s on 16 vCPUs (AMD EPYC).", "r²SCAN single point (16 atoms, 576 k-points): 17 s on 16 vCPUs (AMD EPYC).", "r²SCAN single point, 8 runs: from 11 s (16 atoms, 576 k-points) to 4.7 min (64 atoms, 144 k-points) on 16 vCPUs (AMD EPYC), summing to 16 min.", "r²SCAN relaxation in a fixed cell, 9 runs (64 atoms, 3×3×3 k-mesh): from 62 s (4 steps) to 3.8 min (6 steps) on 16 vCPUs, summing to 16 min.", "Together these used 8.8 vCPU-hours.", "Its runs, timed or not, include those on the perfect crystal, but not any shared ones behind its elements' energies and its competing phases."]}}